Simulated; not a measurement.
{"formula": "Ir2MnGa", "space_group": "P4/mmm", "property": "relaxed structure and formation energy", "method": {"name": "r²SCAN", "program": "our DFT code", "known_error": "On magnetic metals in our tests, it missed measured formation enthalpies by 0.08 eV per atom and volumes by 2% on average. Its competing phases and elements may have used any of our builds. Put on one zero, their energies agreed within 0.13 meV per atom in nine of ten, but about one magnetic run in fifty ended in another state."}, "notes": ["A learned potential took the relaxation's first steps, and DFT finished it. No distortion of lower symmetry was looked for, except any that an order of spins or orbitals brings, so the crystal may be unstable against one.", "The values with spin–orbit coupling rest on a further run, with no atom moved and the spins started along c. All the others leave it out. In our tests on six compounds, our DFT code and VASP differed by 0.01 eV per atom on average in the coupling's effect on the formation energy.", "The hull is built from a list of measured and predicted phases of these elements, in the same method. Most of those were relaxed by a learned potential and then loosely by DFT, which in a few left the potential's cell as it was.", "In our tests the cohesive energies of 22 transition metals missed by 0.4 eV per atom on average, and a compound carries its elements' errors in proportion.", "The states at the Fermi level are averaged over about 0.1 eV.", "A non-collinear magnetic order, of which none was calculated, may be lower.", "r²SCAN can give a metal moments that are too large, or that the real one lacks, and can choose the wrong order."], "caution": "Some of these results are doubtful; see the notes after them.", "structure": {"cell": {"a": 3.023, "c": 6.09}, "sites": [["Ir", "2g", 0, 0, 0.2573], ["Mn", "1c", 0.5, 0.5, 0], ["Ga", "1d", 0.5, 0.5, 0.5]], "relaxed_in": "r²SCAN", "before_relaxation": {"source": "a calculated one from the Open Quantum Materials Database", "space_group": "P4/mmm", "cell": {"a": 3.063, "c": 6.021}, "sites": [["Ir", "2g", 0, 0, 0.2515], ["Mn", "1c", 0.5, 0.5, 0], ["Ga", "1d", 0.5, 0.5, 0.5]]}}, "values": {"formation_energy_eV_per_atom": -0.47, "energy_above_hull_meV_per_atom": 32, "cohesive_energy_eV_per_atom": 5.55, "band_gap_eV": 0.0, "states_at_fermi_level_per_eV_per_atom": 0.43, "unenhanced_sommerfeld_coefficient_mJ_per_K2_per_mol_of_atoms": 1.01, "density_g_per_cm3": 15.19, "volume_Å3_per_atom": 13.91, "magnetic_order": "antiferromagnetic", "kind_of_order_is_decided_in_this_method": true, "net_moment_μB_per_formula_unit": 0.0, "formation_energy_with_spin_orbit_eV_per_atom": -0.447, "band_gap_with_spin_orbit_eV": 0.0, "states_at_fermi_level_with_spin_orbit_per_eV_per_atom": 0.43, "dimensions_of_bonding": 3, "is_polar": false, "nearest_neighbours_Å": {"Ir–Ga": 2.6, "Ir–Mn": 2.65}, "neighbours": {"Ir": "4 Ga at 2.60 Å, 4 Mn at 2.65 Å and 5 Ir (1 at 2.96 and 4 at 3.02 Å)", "Mn": "8 Ir at 2.65 Å, 4 Mn at 3.02 Å and 2 Ga at 3.05 Å", "Ga": "8 Ir at 2.60 Å, 4 Ga at 3.02 Å and 2 Mn at 3.05 Å"}, "lowest_mixture_of_other_formulas": [{"formula": "MnIr4Ga3", "space_group": "I4/mmm", "share_of_atoms": 0.667, "formation_energy_eV_per_atom": -0.489, "structure_is_by_analogy": true}, {"formula": "MnIr", "space_group": "P4/mmm", "share_of_atoms": 0.333, "formation_energy_eV_per_atom": -0.471, "structure_is_by_analogy": true}], "energy_above_that_mixture_meV_per_atom": 13}, "notes_on_the_results": {"notes": ["The formation energy is relative to fcc Ir, antiferromagnetic δ-Mn (lower in r²SCAN than its usual form) and α-Ga.", "The crystal lies 32 meV per atom above another structure of this formula, one from the Materials Project in space group Fm-3m. That structure has a formation energy of −0.503 eV per atom and 13.9 Å³ per atom, and is listed with 4 atoms in its primitive cell. On its own mesh of k-points, that structure's gap is zero in r²SCAN.", "In its magnetic order, a distortion shifts atoms by up to 0.02 Å, which is averaged out in the structure that is given."]}, "run_times": {"relaxation_and_ground_state": ["The learned potential PET-OMat, first guess at the structure, which DFT may not use (4 atoms): 12 s on 4 vCPUs (AMD EPYC).", "Our DFT code, r²SCAN single point, 9 runs (spin-polarised): from 8 s (4 atoms, 192 k-points) to 62 s (16 atoms, 128 k-points, light settings) on 4 vCPUs (Intel Xeon), summing to 2.9 min.", "Our DFT code, r²SCAN single point, 2 runs (spin-polarised): 15 s (8 atoms, 2,048 k-points) and 71 s (16 atoms, 1,024 k-points) on 16 vCPUs (Intel Xeon).", "Our DFT code, r²SCAN relaxation (4 atoms, 648 k-points, spin-polarised, 5 steps): 16 s on 4 vCPUs (Intel Xeon).", "Our DFT code, r²SCAN relaxation, 4 runs (spin-polarised): from 6 s (8 atoms, 324 k-points, 5 steps) to 23 s (16 atoms, 180 k-points, 5 steps) on 16 vCPUs (Intel Xeon), summing to 59 s.", "Our DFT code, r²SCAN single point with band energies (16 atoms, 1,024 k-points, bands at 168 k-points, spin-polarised): 86 s on 16 vCPUs (Intel Xeon).", "Our DFT code, r²SCAN single point with density of states (16 atoms, 105 k-points, 840-point k-mesh for the density of states, spin-polarised): 43 s on 16 vCPUs (Intel Xeon).", "Our DFT code, r²SCAN+SOC single point with density of states (16 atoms, 105 k-points, 840-point k-mesh for the density of states): 2.0 min on 16 vCPUs (Intel Xeon).", "Together these used 2.0 vCPU-hours."]}}